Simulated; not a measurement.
{"formula": "Ni2Cu3Au2", "space_group": "C2/m", "property": "electric field gradients and quadrupole couplings", "method": {"name": "r²SCAN", "program": "our DFT code", "known_error": "These runs use our DFT code's usual PAW data, as the ground state did."}, "notes": ["The gradients are for atoms at rest. Vzz is the tensor's principal value of largest size. A coupling is the size of eQVzz/h, for the isotope's tabulated quadrupole moment Q (Stone, IAEA, INDC(NDS)-0833, 2021). A site's number counts its element's sites in the structure's order.", "Spin–orbit coupling is left out, which can move the gradients at and beside Au. In our tests it moved some heavy elements' by next to nothing, and Bi's in Bi₂Se₃ by over half.", "At Ni, Cu1 and Cu2, a coarser mesh of k-points may change the gradient by up to a quarter, or by 0.04 × 10²¹ V/m² where it is small.", "The gradients are those of the magnetic state, whose order, uneven filling of the orbitals or slight distortion can give a site a gradient or an asymmetry that the structure's symmetry forbids. Where it makes a site's atoms differ, the largest is given. An NQR line leaves out the hyperfine field of that order, which would split it."], "caution": "Some of these results are doubtful; see the notes after them.", "values": {"sites": {"Ni": {"Vzz_1e21_V_per_m2": -3.38, "asymmetry": 0.02, "isotope": "61Ni", "quadrupole_coupling_size_MHz": 13.3, "highest_NQR_line_MHz": 6.63}, "Cu1": {"Vzz_1e21_V_per_m2": 1.52, "asymmetry": 0.03, "isotope": "63Cu", "quadrupole_coupling_size_MHz": 8.09, "highest_NQR_line_MHz": 4.04}, "Cu2": {"Vzz_1e21_V_per_m2": -0.71, "asymmetry": 0.34, "isotope": "63Cu", "quadrupole_coupling_size_MHz": 3.79, "highest_NQR_line_MHz": 1.93}, "Au": {"Vzz_1e21_V_per_m2": -2.97, "asymmetry": 0.98, "isotope": "197Au", "quadrupole_coupling_size_MHz": 39.3, "highest_NQR_line_MHz": 22.6}}}, "structure": {"cell": {"a": 8.378, "b": 3.654, "c": 5.987, "beta": 98.8}, "sites": [["Ni", "4i", 0.1488, 0, 0.4318], ["Cu", "2a", 0, 0, 0], ["Cu", "4i", 0.2898, 0, 0.8529], ["Au", "4i", 0.425, 0, 0.2784]], "relaxed_in": "r²SCAN", "starting_structure": "a calculated one from the Alexandria database"}, "ground_state": {"method": "r²SCAN", "program": "our DFT code", "energy_above_hull_meV_per_atom": 65, "magnetic_order": "antiferromagnetic", "kind_of_order_is_decided_in_this_method": false}, "notes_on_the_results": {"notes": ["By Löwdin's projections in our DFT code, Au's d orbitals hold 9.72 electrons, and dxy + dx²−y² − (dxz + dyz)/2 − dz² is +0.01, with z along the axis of Vzz. These counts move charge from anions to cations, so they compare only between sites with like neighbours, and to about 0.03 electron. A positive imbalance makes Vzz more positive, but uneven p orbitals, which aren't counted, often outweigh it.", "The gradient at Au is less sure than the known error says. Those of linear gold(I) were 11 to 38% too small, and those of square-planar gold(III) up to 1.9 mm/s off, most of all where the measured one is near zero.", "The gradient at Ni is less sure than the known error says. In our repeats of gradients over 0.3 × 10²¹ V/m² that passed our other checks, our DFT code's and VASP's sizes differed by over a quarter at 17 of 48 sites of Ni, against 4% of the sites of most other elements.", "Where the asymmetry is near 1, Vzz's sign and axis say little.", "The remaining notes are on the crystal's structure and ground state.", "The magnetic order is undecided, since the lowest states are too close to rank with confidence. DFT often gives a metal weak moments that the real one lacks, so this one's may not be real."]}, "run_times": {"this_property": ["Our DFT code, r²SCAN single point with electric field gradients (14 atoms, 1,080 k-points, spin-polarised): 3.2 min on 16 vCPUs (Intel Xeon).", "Our DFT code, r²SCAN single point with electric field gradients on a coarser k-mesh as a check (14 atoms, 480 k-points, spin-polarised): 3.6 min on 16 vCPUs (Intel Xeon).", "Our DFT code, r²SCAN single point (14 atoms, 480 k-points, spin-polarised): 71 s on 16 vCPUs (AMD EPYC).", "Together these used 2.1 vCPU-hours."]}}